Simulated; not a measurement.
{"formula": "Cr6BC3", "space_group": "Amm2", "property": "orbital make-up of the electronic states", "method": {"name": "r²SCAN, with Löwdin's projections of the states", "program": "our DFT code", "known_error": "In our tests on 61 crystals, our DFT code and VASP agreed within 0.05 eV on a centre and 1 point on a share nine times in ten, but another choice of orbitals often changes a share by 10 to 60% of itself, and typically moves a centre by 0.1 eV, or by 0.3 for an early metal's d and 0.7 for a metal's p."}, "notes": ["Our DFT code projects the states on free atoms' orbitals, made orthogonal by Löwdin's method, and our own script averages over energy, so counts and shares are approximate.", "A shell's centre is the mean energy of the middle 80% of its filled states, over all its element's atoms, and its marks are the means around their 10% and 90% points. Its count includes its share of the bonds, so a formally empty shell has one too.", "Energies are from the Fermi level, and states are counted down to −17 eV. A shell may have gaps between its marks, so its centre is a mean and needn't be a level. Weight in a distant band can pull a mark far out, and the centre too.", "Densities of states are of both spins, and are converged to about 5%, except beside narrow peaks and in dips. Those at the Fermi level are averaged over about 0.1 eV, so beside a steep edge they take in its tail.", "The rest of the states lies in shells that aren't named, such as most elements' outer s, or in no orbital, as between the atoms. Most metals' empty p shells aren't projected on, so their neighbours' counts and shares take in part of that weight.", "The remaining notes are on the crystal's structure and ground state.", "r²SCAN puts the magnetic metals Cr, Fe and Co too low in energy beside many of their compounds, so one that has been made can seem unstable, most of all where that element is among its competing phases.", "r²SCAN can give a metal moments that are too large, or that the real one lacks, and can choose the wrong order."], "values": {"filled_shells": {"Cr 3d": {"electrons_per_atom": 5.1, "centre_eV": -2.87, "lower_mark_eV": -6.8, "upper_mark_eV": -0.6}, "B 2p": {"electrons_per_atom": 2.6, "centre_eV": -3.93, "lower_mark_eV": -6.5, "upper_mark_eV": -2.0}, "C 2p": {"electrons_per_atom": 3.3, "centre_eV": -5.03, "lower_mark_eV": -6.8, "upper_mark_eV": -2.8}}, "states_at_the_fermi_level_per_eV_per_atom": 0.51, "mean_states_per_eV_per_atom_in_ranges_from_the_fermi_level": {"−1.5 to 0 eV": 0.59, "−0.3 to 0 eV": 0.51, "0 to 0.3 eV": 0.49, "0 to 1.5 eV": 0.86}, "shares_at_the_fermi_level_percent": {"Cr 3d": 90, "C 2p": 5, "B 2p": 2, "the rest": 3}, "states_at_the_fermi_level_per_eV_per_atom_of_its_element": {"Cr 3d": 0.77, "B 2p": 0.1, "C 2p": 0.084}}, "structure": {"cell": {"a": 7.039, "b": 2.846, "c": 9.208}, "sites": [["Cr", "2a", 0, 0, 0], ["Cr", "2b", 0.5, 0, 0.1888], ["Cr", "4c", 0.1847, 0, 0.7232], ["Cr", "4c", 0.3154, 0, 0.4433], ["B", "2a", 0, 0, 0.3393], ["C", "2b", 0.5, 0, 0.8299], ["C", "4c", 0.2587, 0, 0.085]], "relaxed_in": "r²SCAN", "starting_structure": "a calculated one from the Materials Project"}, "ground_state": {"method": "r²SCAN", "program": "our DFT code", "energy_above_hull_meV_per_atom": 41, "magnetic_order": "antiferromagnetic"}, "notes_on_the_results": {"notes": ["Within 1.5 eV of the Fermi level the density of states, per eV and atom and averaged over about 0.1 eV, is highest (1.10) at +0.75 eV. Within 1.5 eV of the Fermi level it is lowest (0.42) at −1.20 eV."]}, "run_times": {"this_property": ["Our DFT code, r²SCAN single point with density of states (20 atoms, 240 k-points, 1,610-point k-mesh for the density of states, spin-polarised): 2.3 min on 16 vCPUs (AMD EPYC)."]}}